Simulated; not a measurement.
{"formula": "Sr2IrAuN", "space_group": "P4/mmm", "property": "optical response and colour of a metal", "method": {"name": "r²SCAN", "program": "dft", "known_error": "In our tests on 21 metals, its reflectance near 633 nm missed the measured one by 4 percentage points in the median, but by 19 to 28 in copper, TiN and AuAl₂, and in an earlier test by 38 in VN."}, "notes": ["The spectrum is that of independent particles, without local fields or spin–orbit coupling. The free electrons' damping isn't calculated, but taken as 0.1 eV. The transitions between bands are smeared by 0.1 eV, and their lifetimes, which would smooth peaks and dips, are left out.", "r²SCAN puts the filled d bands of Au too high, so any transitions from them begin too low, in a true metal by some tenths of an eV.", "The lowest plasmon is taken as the first energy at which ε₁ rises through zero with an ε₂ under 2, or under 5 if that zero is sharp. The strongest peak of energy loss can lie far higher. Over 8 eV ε₁ often grazes zero, so the plasmon can be many eV wide, and another zero could have counted. Its energy hasn't been tested against measurement."], "values": {"unscreened_plasma_energy_of_free_electrons_eV": 4.98, "least_unscreened_plasma_energy_over_polarisations_eV": 3.48, "polarisation_of_plasmon_and_onset": "along c", "lowest_plasmon_eV": 8.75, "interband_onset_eV": null, "reflectance_percent": {"450 nm": 45, "550 nm": 53, "633 nm": 51, "650 nm": 50}, "permittivity_at_633_nm": {"ε1": -2.0, "ε2": 14}, "interband_ε2": {"0.5 eV": 7.7, "0.75 eV": 5.0, "1 eV": 11, "1.25 eV": 7.9, "1.5 eV": 8.7, "2 eV": 13, "3 eV": 6.7, "5 eV": 3.5}, "plasmonic_quality_−ε1/ε2_at_633_nm": 0.14, "colour_CIELAB": {"L*": 77, "a*": -3, "b*": 7, "C*": 7}, "sunlight_absorbed_by_an_opaque_piece_percent": 49, "daylight_through_a_10_nm_film_percent": 36, "width_of_hyperbolic_range_eV": 0.0, "absorption_of_a_small_sphere_in_water_um2_per_um3": {"400 to 700 nm": 25, "700 to 1350 nm": 8.3}, "mean_interband_ε2_from_800_to_2500_nm": 7.8}, "structure": {"cell": {"a": 5.418, "c": 3.759}, "sites": [["Sr", "2e", 0, 0.5, 0.5], ["Ir", "1a", 0, 0, 0], ["Au", "1c", 0.5, 0.5, 0], ["N", "1b", 0, 0, 0.5]], "relaxed_in": "r²SCAN", "starting_structure": "a calculated one from the Open Quantum Materials Database"}, "ground_state": {"method": "r²SCAN", "program": "dft", "energy_above_hull_meV_per_atom": 0, "magnetic_order": "none"}, "notes_on_the_results": {"notes": ["A reflectance is a flat surface's at normal incidence, and the colour is that of its mirror reflection in daylight. They and ε are means over polarisations. The film is free-standing, and the sunlight is AM1.5G. The sphere is far smaller than the wavelength, and a value for a range is a mean over photon energy.", "The crystal is so anisotropic that the film is calculated from the whole tensor of ε, and not from its mean. The film's value is the daylight that passes through flat grains which are much wider than the wavelength, averaged over all their orientations, for unpolarised light that falls face on. A single crystal 10 nm thick would pass 34 to 40%, depending on its orientation. A film whose grains are far smaller than its thickness would pass 36%, by Bruggeman's effective medium. We haven't tested either model of the grains against a measured film, and grains of a size between them can give a value outside both.", "The free electrons' plasma energy is 4.98 eV (3.5 across c and 7.1 along c). The plasmon is given for light polarised along c, where the crystal conducts best. That polarisation's ε₁ first rises through zero at 4.88 eV, but with an ε₂ of 3.2 that is too damped to count as a plasmon. With such a loss a zero counts only if its width is under a fifth of its energy, and this one's width is 3.51 eV. The lowest zero that is sharp, or has little loss, is the plasmon at 8.75 eV.", "Up to 8 eV, the mean ε₂ of the transitions between bands has local peaks of 14 at 1.9 eV, 7.6 at 3.3 eV and 4.5 at 5.8 eV. For light polarised along c, the ε₂ of the transitions between bands is already over 1 at 0.3 eV, the lowest energy that is looked at, so no onset is given. A clear window, in which it stays under 1 just above the plasmon, is looked for only where the plasmon lies under 5 eV.", "At 633 nm, by axis, ε is 4.8 + 12i across c and −16 + 18i along c. Depending on the polarisation, it reflects 40% across c and 72% along c, a contrast of 31 points by the unrounded values.", "Between 0.5 and 5 eV, a small sphere of it in water absorbs with its most prominent peak at 4.20 eV, where its cross-section for each volume is 69 μm² per μm³ and ε is −1.3 + 3.9i for the polarisation that absorbs most. The sphere's plasmon needs ε₁ near −3.5 and a small ε₂.", "From 1.10 eV to 3.45 eV, ε₁ is negative for one polarisation and positive for another, and that is the widest of several such stretches. But to count as hyperbolic it has to be larger in size than ε₂ in both, and no such range is 0.05 eV wide. Within that stretch it comes nearest at 1.48 eV, where ε is 6.0 + 7.0i across c and −11 + 14i along c."]}, "run_times": {"this_property": ["r²SCAN single point with independent-particle optics (5 atoms, 512 k-points, 47 empty bands, k·p interpolation between the k-points): 5.6 min on 4 vCPUs (AMD EPYC)."]}}